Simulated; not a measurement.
{"formula": "Zr6B2CS3", "space_group": "C2/m", "property": "electric field gradients and quadrupole couplings", "method": {"name": "r²SCAN", "program": "dft", "known_error": "In our tests on 74 crystals, 83 quadrupole couplings of various elements lay typically 10% from the measured ones, and within 25% four times in five, though small ones can be far off."}, "notes": ["The gradients are for atoms at rest. Vzz is the tensor's principal value of largest size. A coupling is the size of eQVzz/h, for the isotope's tabulated quadrupole moment Q (Stone, IAEA, INDC(NDS)-0833, 2021). A site's number counts its element's sites in the structure's order."], "caution": "Some of these results are doubtful; see the notes after them.", "structure": {"cell": {"a": 15.841, "b": 3.503, "c": 7.311, "beta": 106.7}, "sites": [["Zr", "4i", 0.1559, 0, 0.1042], ["Zr", "4i", 0.1753, 0, 0.5613], ["Zr", "4i", 0.4905, 0, 0.7785], ["B", "4i", 0.3343, 0, 0.669], ["C", "2a", 0, 0, 0], ["S", "2c", 0, 0, 0.5], ["S", "4i", 0.3332, 0, 0.1666]], "relaxed_in": "r²SCAN", "starting_structure": "a calculated one from the Alexandria database"}, "values": {"sites": {"Zr1": {"Vzz_1e21_V_per_m2": 2.37, "asymmetry": 0.68, "isotope": "91Zr", "quadrupole_coupling_size_MHz": 10.1, "highest_NQR_line_MHz": 2.82}, "Zr2": {"Vzz_1e21_V_per_m2": 1.2, "asymmetry": 0.05, "isotope": "91Zr", "quadrupole_coupling_size_MHz": 5.12, "highest_NQR_line_MHz": 1.54}, "Zr3": {"Vzz_1e21_V_per_m2": -2.26, "asymmetry": 0.67, "isotope": "91Zr", "quadrupole_coupling_size_MHz": 9.63, "highest_NQR_line_MHz": 2.69}, "B": {"Vzz_1e21_V_per_m2": 0.08, "asymmetry": 0.09, "Vzz_axis": "at 62° to its shortest bond (to Zr)", "isotope": "11B", "quadrupole_coupling_size_MHz": 0.078, "highest_NQR_line_MHz": 0.039}, "C": {"Vzz_1e21_V_per_m2": 0.35, "asymmetry": 0.25}, "S1": {"Vzz_1e21_V_per_m2": 1.31, "asymmetry": 0.26, "isotope": "33S", "quadrupole_coupling_size_MHz": 2.21, "highest_NQR_line_MHz": 1.11}, "S2": {"Vzz_1e21_V_per_m2": 1.16, "asymmetry": 0.2, "isotope": "33S", "quadrupole_coupling_size_MHz": 1.95, "highest_NQR_line_MHz": 0.983}}}, "ground_state": {"method": "r²SCAN", "program": "dft", "energy_above_hull_meV_per_atom": 40, "magnetic_order": "none"}, "notes_on_the_results": {"notes": ["At B, a coarser mesh of k-points changes the gradient by 7%.", "By Löwdin's projections, B's p orbital along the axis of Vzz holds 0.96 electrons, and the two across it 0.93 each on average. These counts move charge from anions to cations, so they compare only between sites with like neighbours, and to about 0.03 electron. In our tests an imbalance of under 0.2 electron followed the gradient poorly.", "At Zr1, Zr2, Zr3, C, S1 and S2, a coarser mesh of k-points may change the gradient by up to a quarter, or by 0.04 × 10²¹ V/m² where it is small."]}, "run_times": {"this_property": ["r²SCAN single point with electric field gradients, 2 runs (12 atoms): 6 s (525 k-points) and 16 s (972 k-points) on 16 vCPUs (AMD EPYC).", "r²SCAN single point (12 atoms, 525 k-points): 17 s on 16 vCPUs (AMD EPYC).", "Together these used 10 vCPU-minutes."]}}